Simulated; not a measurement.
{"formula": "LaCeTaN4", "space_group": "Cmcm", "property": "spin–orbit splittings at the band edges", "method": {"name": "r²SCAN with spin–orbit coupling", "program": "dft", "known_error": "In our tests on 11 semiconductors with no atom heavier than tellurium, r²SCAN's split-off energies were typically 5% under the measured ones (in Carrier and Wei, arXiv:cond-mat/0403409), while its gaps are usually too narrow, and its spin splittings have had only one test against measurement (Sakano et al., arXiv:1205.3005)."}, "notes": ["The bands, and so the gap, were made self-consistent with spin–orbit coupling, with no atom moved.", "The crystal has an inversion, which with time reversal keeps every level twofold, so no band's spins are split.", "Coordinates of k are in the reciprocal axes of the conventional cell.", "The remaining notes are on the crystal's structure and ground state.", "With spin–orbit coupling a gap in r²SCAN is usually too narrow, so it needn't be nearer the real one than the gap without."], "values": {"r²SCAN_gap_without_the_coupling_eV": 0.55, "r²SCAN_gap_with_the_coupling_eV": 0.43, "valence_top_at": "zone-boundary point k = (0, 1, 0)", "conduction_bottom_at": "zone-boundary point k = (0, 1, 0)", "valence_spin_splitting_meV": 0, "valence_spin_splitting_coefficient_α_eV_Å": 0, "conduction_spin_splitting_meV": 0, "conduction_spin_splitting_coefficient_α_eV_Å": 0}, "structure": {"cell": {"a": 5.704, "b": 12.533, "c": 5.727}, "sites": [["La", "4c", 0, 0.1086, 0.25], ["Ce", "4c", 0, 0.3976, 0.25], ["Ta", "4c", 0, 0.7625, 0.25], ["N", "4c", 0, 0.5644, 0.25], ["N", "4c", 0, 0.9182, 0.25], ["N", "8d", 0.25, 0.25, 0]], "relaxed_in": "r²SCAN", "starting_structure": "a calculated one from the Alexandria database"}, "ground_state": {"method": "r²SCAN", "program": "dft", "energy_above_hull_meV_per_atom": 40, "magnetic_order": "none"}, "notes_on_the_results": {"notes": ["Without the coupling, neither edge is a threefold level that lies clear of the other bands, so no split-off energy is given.", "The remaining notes are on the crystal's structure and ground state.", "At its size, the gap in r²SCAN is typically 20 to 40% too narrow, by our tests, and can be under half the real one."]}, "run_times": {"this_property": ["r²SCAN+SOC single point with band energies (14 atoms, 96 k-points, with a search for the band edges over many further k-points): 64 s on 16 vCPUs (Intel Xeon)."]}}